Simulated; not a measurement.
{"formula": "Na2LiGaBr4", "space_group": "Imma", "property": "effective masses", "method": {"name": "r²SCAN+rVV10 without spin–orbit coupling or phonons, as the bare bands' conductivity masses, averaged over each edge's carriers at 300 K", "program": "The DFT code and BoltzTraP2 26.3.1", "known_error": "In our tests against HSE06 with spin–orbit coupling, r²SCAN's mean masses were 8% off for the electrons of 12 semiconductors and 13% off for the holes of nine, which were mostly too light."}, "notes": ["A carrier's mass is the harmonic mean over directions.", "The distance to the next band is the least at one k-point, among the states within 0.1 eV of the edge.", "Coordinates of k are in the reciprocal axes of the conventional cell.", "The remaining notes are on the crystal's structure and ground state.", "The gap of a halide in r²SCAN+rVV10 is typically 25 to 35% too narrow, by our tests."], "structure": {"cell": {"a": 8.331, "b": 8.389, "c": 11.821}, "sites": [["Na", "4a", 0, 0, 0], ["Na", "4c", 0.25, 0.25, 0.25], ["Li", "4b", 0, 0, 0.5], ["Ga", "4d", 0.25, 0.25, 0.75], ["Br", "8h", 0, 0.0123, 0.2583], ["Br", "8i", 0.2389, 0.25, 0.4944]], "relaxed_in": "r²SCAN+rVV10", "starting_structure": "a calculated one from the Alexandria database"}, "values": {"electron_mass_mₑ": 0.64, "electron_masses_by_direction_mₑ": {"along b": 0.42, "along a": 0.86, "along c": 0.89}, "electron_density_of_states_mass_mₑ": 0.76, "effective_density_of_conduction_states_at_300_K_per_cm3": 1.7e+19, "conduction_bottom_at": "Γ", "distance_to_the_next_conduction_band_eV": 0.21, "hole_mass_mₑ": 1.8, "hole_masses_by_direction_mₑ": {"along b": 0.93, "along a": 3.2, "along c": 3.7}, "hole_density_of_states_mass_mₑ": 5.4, "effective_density_of_valence_states_at_300_K_per_cm3": 3.2e+20, "valence_top_at": "near k = (0.13, 0.65, 0)", "distance_to_the_next_valence_band_eV": 0.0}, "ground_state": {"method": "r²SCAN+rVV10", "program": "dft", "energy_above_hull_meV_per_atom": 87, "magnetic_order": "none"}, "run_times": {"this_property": ["r²SCAN+rVV10 single point with band energies, 6 runs (16 atoms, 3×3×3 k-mesh): from 10 s (bands at 27 k-points) to 29 s (bands at 320 k-points) on 16 vCPUs (Intel Xeon), summing to 1.9 min.", "r²SCAN+rVV10 single point with band energies (16 atoms, 3×3×3 k-mesh, bands at 1 k-point): 8 s on 4 vCPUs (Intel Xeon).", "BoltzTraP2, band interpolation and Boltzmann transport (16 atoms, 4 bands, 543 irreducible k-points): 8 s on 4 vCPUs (Intel Xeon).", "Together these used 31 vCPU-minutes."]}}